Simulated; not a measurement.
{"formula": "Mn2CoAl3", "space_group": "P4/mmm", "property": "surface energy and work function", "of": {"face": "(1 0 3)", "termination": "MnAl, with CoAl at 0.12 Å beneath it as cut"}, "method": {"name": "r²SCAN on a slab", "program": "dft", "known_error": "In our r²SCAN tests on four faces of Fe and Ni, work functions were 0.25 to 1.0 eV too low, and Fe's mean surface energy matched measurement; other magnets' are untested."}, "notes": ["The slab was started in the crystal's magnetic order, and no other was tried at the face.", "The surface stress is rough: in our test on one face of a metal, it went from 0.8 to 1.9 N/m with the mesh and the thickness.", "The moments are sizes, for each element's outermost atoms, however deep those lie. Each is within a sphere whose radius is about 0.4 of its atom's shortest bond, so a change in that bond at the face changes the value by that alone.", "The cut breaks 22.0 Mn–Al (2.65 to 2.67 Å), 11.0 Al–Al (2.80 to 2.85 Å), 11.0 Co–Al (2.44 Å), 5.5 Mn–Mn (2.80 Å) and 2.7 Co–Co (2.80 Å) bonds per nm², for the two new faces together.", "The slab is bare and stoichiometric. A learned potential (PET-OMat) chose its cut and starting positions, from which r²SCAN relaxed it. A reconstruction may have been missed, and no other thickness was tried.", "The remaining notes are on the crystal's structure and ground state.", "r²SCAN puts the magnetic metals Cr, Fe and Co too low in energy beside many of their compounds, so one that has been made can seem unstable, most of all where that element is among its competing phases.", "r²SCAN can give a metal moments that are too large, or that the real one lacks, and can choose the wrong order.", "r²SCAN's large moments on Mn made several metals' volumes over 5% too large in our tests."], "structure": {"cell": {"a": 2.798, "c": 9.961}, "sites": [["Mn", "2g", 0, 0, 0.3206], ["Co", "1a", 0, 0, 0], ["Al", "1d", 0.5, 0.5, 0.5], ["Al", "2h", 0.5, 0.5, 0.1431]], "relaxed_in": "r²SCAN", "starting_structure": "a calculated one from the Alexandria database", "slab": {"atoms": 60, "thickness_A": 10.7, "surface_cell": {"a": 2.8, "b": 26.05, "gamma": 90.0}}}, "values": {"surface_energy_J_per_m2": 1.82, "work_function_eV": 4.71, "tensile_surface_stress_averaged_over_directions_N_per_m": 0.8, "outer_atoms_move_out_from_slab_middle_A": {"Mn": -0.01, "Al": 0.14}, "moment_within_spheres_of_topmost_atoms_μB": {"Mn": 3.72, "Co": 0.95}, "their_moment_within_spheres_in_the_crystal_μB": {"Mn": 3.11, "Co": 0.45}}, "ground_state": {"method": "r²SCAN", "program": "dft", "energy_above_hull_meV_per_atom": 14, "magnetic_order": "antiferromagnetic"}, "run_times": {"this_property": ["The learned potential PET-OMat, first guess at the structure, which DFT may not use (12 atoms): 7 s on 4 vCPUs (AMD EPYC).", "The learned potential PET-OMat, screening and relaxations of candidate slabs, 4 runs: from 39 s (at most 96 atoms, 1 face) to 4.6 min (at most 96 atoms, 11 faces) on 16 vCPUs (AMD EPYC), summing to 8.1 min.", "r²SCAN relaxation in a fixed cell, 6 runs (spin-polarised, cell with vacuum): from 14 s (12 atoms, 169 k-points, 4 steps) to 3.6 min (48 atoms, 26 k-points, 5 steps) on 16 vCPUs (AMD EPYC), summing to 8.4 min.", "r²SCAN single point, 9 runs (spin-polarised): from 20 s (12 atoms, 1,600 k-points) to 2.6 min (12 atoms, 1,860 k-points) on 16 vCPUs (AMD EPYC), summing to 13 min.", "Together these used 7.8 vCPU-hours.", "These runs were for 6 cuts of its faces together."]}}